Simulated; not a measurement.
{"formula": "Mg3Fe3(AsO4)4", "space_group": "P2_1/c", "property": "band gap", "method": {"name": "HSE06, without phonons or spin–orbit coupling", "program": "dft", "known_error": "In our tests on 44 magnetic insulators of 3d metals, HSE06 missed the measured gap, mostly an edge of absorption, by 0.7 eV on average, and was usually too wide."}, "notes": ["Whether the gap is direct is judged in the zone of the magnetic cell, which is twice as large as the crystal's primitive cell and folds its bands.", "Excitations within a partly filled d shell can absorb light far below this gap.", "The remaining notes are on the crystal's structure and ground state.", "r²SCAN+U can choose the wrong magnetic order, or give one to a crystal that really has none."], "values": {"band_gap_eV": 2.81, "gap_type": "direct", "least_direct_gap_eV": 2.81, "sizes_of_the_largest_moments_within_atomic_spheres_μB": {"Fe": 3.44}}, "structure": {"cell": {"a": 8.408, "b": 5.136, "c": 16.057, "beta": 110.95}, "sites": [["Mg", "2a", 0, 0, 0], ["Mg", "4e", 0.3179, 0.0562, 0.2895], ["Fe", "2d", 0.5, 0, 0.5], ["Fe", "4e", 0.1994, 0.5189, 0.3747], ["As", "4e", 0.0395, 0.0123, 0.6486], ["As", "4e", 0.4154, 0.508, 0.6049], ["O", "4e", 0.0127, 0.6901, 0.6251], ["O", "4e", 0.0859, 0.1829, 0.5734], ["O", "4e", 0.1519, 0.6049, 0.8424], ["O", "4e", 0.1908, 0.092, 0.7487], ["O", "4e", 0.2479, 0.5708, 0.5122], ["O", "4e", 0.3947, 0.5918, 0.6995], ["O", "4e", 0.427, 0.2154, 0.9048], ["O", "4e", 0.4927, 0.7121, 0.893]], "relaxed_in": "r²SCAN+U (U = 2.5 eV on Fe)", "starting_structure": "a calculated one from the Materials Project"}, "ground_state": {"method": "r²SCAN+U", "program": "dft", "energy_above_hull_meV_per_atom": 51, "band_gap_eV": 2.2, "magnetic_order": "antiferromagnetic"}, "run_times": {"this_property": ["HSE06 single point with band energies (104 atoms, 4 k-points, bands at 1 k-point, spin-polarised): 4.0 min on 32 vCPUs (AMD EPYC)."]}}